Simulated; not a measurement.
{"material": "amorphous InGaZnO₄", "defect": "Re in place of In", "method": "These results are calculated by density functional theory, in the hybrid HSE06 unless a key names another functional. The film is modelled by 6 periodic cells, with no surface, which were chosen from 8 for a low energy and a wide gap. First the learned potential PET-MAD-S 1.6 quenched them from the melt at about 60 K/ps, with springs to keep hot anions from pairing. r²SCAN then aged each by keeping whichever of over 100 local disturbances lowered it, and r²SCAN+rVV10 relaxed it to zero stress. Plain r²SCAN then relaxed its atoms once more. Each site is a random In atom of a cell. The film only relaxes about the defect, and isn't melted or annealed with it, so an impurity that was there during growth may be bonded otherwise. Our plane-wave PAW DFT code relaxed each charge at fixed volume and spin, first in r²SCAN (500 eV) from distorted starts and from the neighbouring charges' structures, and then in HSE06 (450 eV) from the best of those, at the k-point (¼, ¼, ¼), with Γ too for the band edges. Spin–orbit coupling and zero-point motion are left out. Charged cells have Kumagai and Oba's correction, and vertical levels that of Gake et al., both in our own code, with the film's dielectric constants from perturbation theory in r²SCAN, at Γ in one to three of its cells.", "known_error": "In our tests, mostly on vacancies, H and main-group guests in oxides and nitrides, a site's thermodynamic level in HSE06 moved by 0.05 eV in VASP at the same structures (root mean square), by 0.2 in a cell four times as large, and by 0.2 with 60% more starts, which moved a mean of six sites by 0.1. Most hardly moved, and a few by 1 eV or more. Those starts moved HSE06's vertical levels by 0.4 eV, and formation energies in both HSE06 and r²SCAN by 0.2, apart from two sites in Si₃N₄. Where we compared them, HSE06's gaps of such cells lay from about 1.5 eV under measured ones (SiO₂ and AlN) to about 1 over (Nb₂O₅), so whether a level near an edge is in a real film's gap isn't settled.", "check_against_measurements": "In HSE06, eleven vertical levels in amorphous oxides were 0.9 eV from measured absorption, photoemission and detrapping energies (root mean square), which misses our bar of 0.6, though an absorption also has the attraction that these leave out. The error in a change was 1.2 eV, against 2.1 for predicting none. HSE06's thermodynamic levels in two silicate glasses failed against redox potentials in melts: under 80% of pairs were in order, and changes were worse than predicting none. A melt compensates each charge and these cells don't, and the errors follow the defect's charge, by about 1 eV for each unit.", "definitions": "A level is the Fermi level at which two relaxed charges are equal in energy, whatever barrier lies between them. A vertical level keeps the atoms of its first charge, and has no attraction between electron and hole. Each method's edges are its own highest filled and lowest empty levels of the same cell with nothing added. They can be tail states, and they and the film's own traps can lie on the miscoordinated atoms that a fast quench leaves. U is the level at which a charge gains an electron less that at which it loses one. It is given only at sites where every carrier is on or beside the defect, and the spin on the Re changes in both steps with no bond between anions made or broken, so its mean needn't be the difference of the mean levels. A carrier counts as spread if under about half of it lies in a sphere of 15 atoms' volume. So small a cell can't hold a shallow, hydrogen-like state. A state with no unpaired electron is spin-restricted. Each method has its own state of each charge, which is the lowest that it found, except that one with a spread carrier has to be 0.7 eV lower to count, and one with a carrier trapped elsewhere 0.5 eV. Charges that weren't tried can be lower, as the film itself can trap further carriers. A bond is any contact within 0.45 Å of the covalent radii's sum that no third atom bridges at over 80°. Formation energies have the Fermi level at the method's own valence edge, and exchange atoms with hcp Re and tetragonal In. They leave out what the glass itself gained, where undoing the defect shows a gain. If the Re held all the change, its formal valence would be the charge plus 3. An atom's spin or share is that in its Voronoi cell.", "charges_tried": ["+3", "+2", "+1", "0", "−1"], "charges_left_out_as_too_large_for_the_cell": ["+4"], "site": "5 of 6", "place_angstrom": [8.59, 1.82, 3.44], "bonds_of_the_In_that_was_there_in_r2scan": "O at 2.07, O at 2.07, O at 2.08, O at 2.25, O at 2.30, O at 2.33 Å", "the_host_cells_atoms_by_number_of_bonds_in_r2scan": {"Ga": {"4": 8, "5": 6, "6": 1}, "In": {"5": 9, "6": 6}, "O": {"3": 26, "4": 33, "5": 1}, "Zn": {"4": 9, "5": 6}}, "structure_before_relaxing_made_from_the_r2scan_host": {"lattice_angstrom": [[10.6, -0.059, 0.395], [-0.066, 11.175, 0.141], [0.393, 0.138, 10.858]], "positions_angstrom": {"Ga1": [1.38, 1.58, 4.5], "Ga2": [7.53, 7.0, 7.79], "Ga3": [9.62, 3.79, 11.62], "Ga4": [6.83, 8.03, 1.94], "Ga5": [9.24, 5.79, 5.77], "Ga6": [1.79, 3.6, 10.09], "Ga7": [7.7, 9.01, 9.91], "Ga8": [8.9, 9.95, 2.84], "Ga9": [10.63, 9.94, 10.48], "Ga10": [6.16, 10.02, 4.34], "Ga11": [10.18, 0.3, 7.82], "Ga12": [4.55, 5.73, 8.02], "Ga13": [0.6, 0.94, 1.08], "Ga14": [3.79, 7.86, 2.95], "Ga15": [2.96, 10.73, 3.1], "In16": [4.74, 8.88, 8.29], "In17": [4.04, 1.18, 6.01], "In18": [5.61, 6.95, 5.17], "In19": [6.97, 5.19, 2.85], "In20": [2.23, 6.42, 6.03], "In21": [8.05, 1.34, 9.71], "In22": [6.56, 4.03, 5.97], "In23": [4.73, 2.64, 8.94], "In24": [10.04, 5.07, 8.82], "In25": [2.7, 0.05, 8.93], "In26": [10.65, 8.45, 7.77], "In27": [0.81, 7.82, 3.64], "In28": [9.82, 7.12, 0.9], "In29": [0.23, 4.5, 3.02], "O30": [0.6, 2.84, 11.37], "O31": [8.21, 6.08, 9.19], "O32": [2.21, 4.14, 2.46], "O33": [0.51, 6.43, 2.05], "O34": [2.48, 11.25, 4.87], "O35": [0.88, 3.6, 8.49], "O36": [1.32, 8.24, 10.39], "O37": [10.33, 5.34, 10.89], "O38": [8.12, 6.76, 2.06], "O39": [5.58, 7.15, 3.04], "O40": [2.74, 2.77, 5.14], "O41": [0.54, 1.57, 6.31], "O42": [2.83, 6.67, 3.99], "O43": [5.39, 4.55, 9.18], "O44": [3.86, 10.44, 7.25], "O45": [8.47, 1.33, 7.61], "O46": [1.84, 1.09, 2.49], "O47": [6.68, 8.7, 5.5], "O48": [3.15, 2.37, 10.46], "O49": [8.86, 3.96, 2.55], "O50": [7.97, 11.05, 4.67], "O51": [1.2, -0.35, -0.07], "O52": [6.78, 8.56, 8.34], "O53": [3.13, 1.77, 7.86], "O54": [9.65, 8.81, 4.06], "O55": [5.58, 0.54, 4.77], "O56": [8.51, 3.34, 10.25], "O57": [6.19, 5.92, 7.02], "O58": [2.16, 9.14, 2.52], "O59": [5.65, 2.38, 6.96], "O60": [4.06, 10.01, 10.06], "O61": [4.07, 7.58, 6.56], "O62": [4.29, 9.35, 4.07], "O63": [10.51, 2.56, 4.36], "O64": [3.48, 7.29, 1.2], "O65": [7.12, 10.67, 10.28], "O66": [7.86, 2.65, 5.19], "O67": [10.95, 5.73, 5.14], "O68": [5.98, 4.92, 0.96], "O69": [9.68, 0.44, 2.34], "O70": [9.35, 9.18, 1.2], "O71": [4.34, 11.2, 1.99], "O72": [1.4, 8.38, 5.66], "O73": [4.21, 7.08, 9.25], "O74": [0.95, 6.62, 7.83], "O75": [9.0, 7.33, 6.73], "O76": [7.11, 1.85, 1.99], "O77": [5.32, 4.84, 4.45], "O78": [6.61, 8.07, 11.09], "O79": [1.01, 10.21, 8.31], "O80": [9.51, 10.02, 7.08], "O81": [9.87, 11.61, 9.85], "O82": [7.02, 9.69, 2.68], "O83": [9.47, 8.56, 9.65], "O84": [2.6, 5.19, 10.42], "O85": [4.55, 2.83, 2.53], "O86": [6.02, 1.85, 10.33], "O87": [9.13, 4.42, 7.02], "O88": [7.72, 5.6, 4.8], "O89": [3.25, 4.88, 7.04], "Zn90": [2.38, 8.95, 0.52], "Zn91": [7.26, 0.97, 6.08], "Zn92": [7.14, 4.77, 10.0], "Zn93": [3.66, 4.05, 3.83], "Zn94": [3.07, 9.4, 5.75], "Zn95": [8.57, 9.28, 5.63], "Zn96": [1.99, 3.18, 6.99], "Zn97": [5.28, 6.62, 10.97], "Zn98": [5.12, -0.26, 0.12], "Zn99": [5.55, 1.21, 2.92], "Zn100": [2.28, 5.76, 1.36], "Zn101": [5.82, 2.95, 1.01], "Zn102": [2.97, 2.49, 1.53], "Zn103": [9.54, 2.65, 6.36], "Zn104": [2.14, 6.77, 9.43], "Re105": [8.59, 1.82, 3.44]}}, "gap_in_hse06_ev": 2.5, "gap_in_r2scan_ev": 1.34, "levels": [{"charges": "+3/+2", "above_valence_edge_in_hse06_ev": 1.66, "below_conduction_edge_in_hse06_ev": 0.84, "above_valence_edge_in_r2scan_ev": 1.0}, {"charges": "+2/+1", "above_valence_edge_in_hse06_ev": 2.56, "below_conduction_edge_in_hse06_ev": -0.06, "above_valence_edge_in_r2scan_ev": 1.8, "notes_on_hse06": ["Here it lies above the conduction edge, so charge +1 is at best metastable."]}, {"charges": "+1/0", "above_valence_edge_in_hse06_ev": null, "below_conduction_edge_in_hse06_ev": null, "notes_on_hse06": ["Here there is no value, as a carrier is spread over the cell at charge 0."]}, {"charges": "0/−1", "above_valence_edge_in_hse06_ev": null, "below_conduction_edge_in_hse06_ev": null, "notes_on_hse06": ["Here there is no value, as a carrier is spread over the cell at charge 0 and −1."]}], "vertical_levels": [{"from_charge": "+2", "to_charge": "+3", "above_valence_edge_in_hse06_ev": 0.64, "below_conduction_edge_in_hse06_ev": 1.86}, {"from_charge": "+1", "to_charge": "+2", "above_valence_edge_in_hse06_ev": 1.28, "below_conduction_edge_in_hse06_ev": 1.23}], "u_by_charge_in_hse06_ev": {"+2": 0.9}, "states_in_hse06": [{"charge": "+3", "unpaired_electrons": 1, "carriers": "on or beside the defect", "lowest_of_the_charges_tried_at_fermi_levels": "below 1.66 eV", "formation_energy_in_r2scan_ev": -2.97, "correction_included_in_hse06_ev": 1.36, "bonds_of_the_added_Re": "O at 1.75, O at 1.78, O at 1.90, O at 1.97, O at 1.99, O at 2.26 Å", "atoms_with_most_spin": [{"atom": "Re105", "spin": 0.72}], "unpaired_electrons_tried_in_either_method": [1], "starts": {"HSE06": 1, "r²SCAN": 7}, "largest_force_ev_per_angstrom": 0.026, "relaxed_positions_of_atoms_that_moved_over_0.15_angstrom": {"Ga10": [5.89, 9.83, 4.33], "In18": [5.33, 6.9, 5.18], "In27": [0.67, 7.9, 3.62], "O42": [3.22, 6.47, 4.19], "O50": [8.42, 11.49, 4.61], "O54": [9.59, 8.97, 4.11], "O55": [5.74, 0.42, 4.83], "O56": [8.4, 3.23, 10.49], "O61": [3.95, 7.69, 6.64], "O62": [4.14, 9.27, 4.09], "O63": [10.46, 2.47, 4.16], "O66": [8.01, 2.67, 5.16], "O69": [9.59, 0.63, 2.3], "O76": [7.26, 1.97, 2.57], "O82": [7.04, 9.79, 2.83], "O88": [7.83, 5.46, 4.8], "Zn91": [7.17, 1.04, 6.19], "Zn95": [8.46, 9.05, 5.68], "Zn101": [5.61, 3.06, 0.91], "Zn103": [9.56, 2.65, 6.64], "Re105": [8.69, 1.85, 3.58]}}, {"charge": "+2", "unpaired_electrons": 2, "carriers": "on or beside the defect", "lowest_of_the_charges_tried_at_fermi_levels": "above 1.66 eV", "formation_energy_in_r2scan_ev": -1.97, "correction_included_in_hse06_ev": 0.62, "bonds_of_the_added_Re": "O at 1.80, O at 1.86, O at 1.98, O at 2.01, O at 2.04, O at 2.24 Å", "atoms_with_most_spin": [{"atom": "Re105", "spin": 1.45}, {"atom": "O76", "spin": 0.13, "from_the_added_atom_angstrom": 1.9, "bonds": "Re at 1.86, Zn at 1.97, Zn at 2.15 Å"}], "other_minima": [{"uncorrected_energy_over_this_in_hse06_ev": 0.29, "unpaired_electrons": 0}], "unpaired_electrons_tried_in_either_method": [0, 2], "starts": {"HSE06": 2, "r²SCAN": 12}, "largest_force_ev_per_angstrom": 0.023, "relaxed_positions_of_atoms_that_moved_over_0.15_angstrom": {"Ga8": [8.91, 10.11, 2.8], "Ga10": [5.9, 9.83, 4.32], "In18": [5.33, 6.9, 5.17], "In27": [0.67, 7.92, 3.62], "O42": [3.21, 6.49, 4.18], "O50": [8.41, 11.48, 4.5], "O54": [9.59, 8.99, 4.07], "O55": [5.74, 0.4, 4.86], "O56": [8.43, 3.25, 10.45], "O61": [3.96, 7.69, 6.63], "O62": [4.14, 9.28, 4.09], "O69": [9.52, 0.65, 2.12], "O76": [7.19, 2.04, 2.46], "O82": [7.03, 9.78, 2.81], "O88": [7.83, 5.48, 4.8], "Zn95": [8.48, 9.07, 5.65], "Zn103": [9.53, 2.64, 6.52], "Re105": [8.7, 1.88, 3.53]}}, {"charge": "+1", "unpaired_electrons": 3, "carriers": "on or beside the defect", "formation_energy_in_r2scan_ev": -0.17, "correction_included_in_hse06_ev": 0.19, "bonds_of_the_added_Re": "O at 1.94, O at 1.97, O at 2.00, O at 2.03, O at 2.12, O at 2.15 Å", "atoms_with_most_spin": [{"atom": "Re105", "spin": 2.2}, {"atom": "O76", "spin": 0.17, "from_the_added_atom_angstrom": 1.9, "bonds": "Zn at 1.91, Re at 1.94, Zn at 2.01 Å"}, {"atom": "O50", "spin": 0.13, "from_the_added_atom_angstrom": 2.0, "bonds": "Re at 1.97, Zn at 2.08, Ga at 2.08 Å"}, {"atom": "O66", "spin": 0.1, "from_the_added_atom_angstrom": 2.0, "bonds": "Re at 2.00, Zn at 2.05, In at 2.07, Zn at 2.11 Å"}], "other_minima": [{"uncorrected_energy_over_this_in_hse06_ev": 0.19, "unpaired_electrons": 1, "carriers": "some spread over the cell"}], "unpaired_electrons_tried_in_either_method": [1, 3], "starts": {"HSE06": 2, "r²SCAN": 11}, "largest_force_ev_per_angstrom": 0.03, "relaxed_positions_of_atoms_that_moved_over_0.15_angstrom": {"Ga8": [8.91, 10.13, 2.88], "Ga10": [5.94, 9.86, 4.32], "O50": [8.41, 11.37, 4.47], "O55": [5.74, 0.41, 4.86], "O56": [8.46, 3.27, 10.38], "O69": [9.54, 0.65, 2.09], "O76": [7.13, 1.89, 2.29], "Zn91": [7.39, 0.92, 5.96], "Re105": [8.71, 1.93, 3.42]}}, {"charge": "0", "unpaired_electrons": 4, "carriers": "some spread over the cell", "bonds_of_the_added_Re": "O at 1.94, O at 1.97, O at 1.99, O at 2.03, O at 2.12, O at 2.15 Å", "atoms_with_most_spin": [{"atom": "Re105", "spin": 2.21}, {"atom": "O76", "spin": 0.18, "from_the_added_atom_angstrom": 1.9, "bonds": "Zn at 1.91, Re at 1.94, Zn at 2.02 Å"}, {"atom": "O50", "spin": 0.14, "from_the_added_atom_angstrom": 2.0, "bonds": "Re at 1.97, Ga at 2.08, Zn at 2.10 Å"}, {"atom": "O66", "spin": 0.12, "from_the_added_atom_angstrom": 2.0, "bonds": "Re at 1.99, Zn at 2.05, In at 2.08, Zn at 2.11 Å"}], "other_minima": [{"uncorrected_energy_over_this_in_hse06_ev": 0.0, "unpaired_electrons": 2}, {"uncorrected_energy_over_this_in_hse06_ev": 0.16, "unpaired_electrons": 2}, {"uncorrected_energy_over_this_in_hse06_ev": 0.42, "unpaired_electrons": 0}], "unpaired_electrons_tried_in_either_method": [0, 2, 4], "starts": {"HSE06": 6, "r²SCAN": 13}, "largest_force_ev_per_angstrom": 0.011, "relaxed_positions_of_atoms_that_moved_over_0.15_angstrom": {"Ga8": [8.9, 10.14, 2.87], "Ga10": [5.94, 9.86, 4.31], "O50": [8.4, 11.37, 4.47], "O55": [5.73, 0.41, 4.85], "O69": [9.54, 0.65, 2.09], "O76": [7.13, 1.88, 2.29], "Zn91": [7.37, 0.94, 5.96]}}, {"charge": "−1", "unpaired_electrons": 3, "carriers": "some spread over the cell", "bonds_of_the_added_Re": "O at 1.94, O at 1.97, O at 1.99, O at 2.03, O at 2.12, O at 2.15 Å", "atoms_with_most_spin": [{"atom": "Re105", "spin": 2.2}, {"atom": "O76", "spin": 0.17, "from_the_added_atom_angstrom": 1.9, "bonds": "Zn at 1.91, Re at 1.94, Zn at 2.02 Å"}, {"atom": "O50", "spin": 0.14, "from_the_added_atom_angstrom": 2.0, "bonds": "Re at 1.97, Ga at 2.08, Zn at 2.13 Å"}, {"atom": "O66", "spin": 0.11, "from_the_added_atom_angstrom": 2.0, "bonds": "Re at 1.99, Zn at 2.06, In at 2.08, Zn at 2.10 Å"}], "other_minima": [{"uncorrected_energy_over_this_in_hse06_ev": 0.5, "unpaired_electrons": 1}, {"uncorrected_energy_over_this_in_hse06_ev": 0.75, "unpaired_electrons": 5}], "unpaired_electrons_tried_in_either_method": [1, 3, 5], "starts": {"HSE06": 6, "r²SCAN": 14}, "largest_force_ev_per_angstrom": 0.019, "relaxed_positions_of_atoms_that_moved_over_0.15_angstrom": {"Ga8": [8.9, 10.14, 2.87], "Ga10": [5.94, 9.86, 4.3], "O50": [8.4, 11.37, 4.48], "O55": [5.73, 0.41, 4.84], "O69": [9.54, 0.65, 2.09], "O76": [7.13, 1.87, 2.29]}}]}